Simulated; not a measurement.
{"formula": "Sc3MgN", "space_group": "Pm-3m", "property": "electric field gradients and quadrupole couplings", "method": {"name": "r²SCAN", "program": "dft", "known_error": "In our tests on 74 crystals, 83 quadrupole couplings of various elements lay typically 10% from the measured ones, and within 25% four times in five, though small ones can be far off."}, "notes": ["The gradients are for atoms at rest. Vzz is the tensor's principal value of largest size. A coupling is the size of eQVzz/h, for the isotope's tabulated quadrupole moment Q (Stone, IAEA, INDC(NDS)-0833, 2021)."], "structure": {"cell": {"a": 4.512}, "sites": [["Sc", "3c", 0, 0.5, 0.5], ["Mg", "1a", 0, 0, 0], ["N", "1b", 0.5, 0.5, 0.5]], "relaxed_in": "r²SCAN", "starting_structure": "a calculated one, made by putting other elements into a structure from the Materials Project or the Crystallography Open Database and relaxing it with the learned potential PET-OMat"}, "values": {"sites": {"Sc": {"Vzz_1e21_V_per_m2": -5.69, "asymmetry": 0.0, "Vzz_axis": "along ⟨100⟩ (towards a neighbouring N)", "isotope": "45Sc", "quadrupole_coupling_size_MHz": 30.2, "highest_NQR_line_MHz": 6.48}, "Mg": {"Vzz_1e21_V_per_m2": 0.0}, "N": {"Vzz_1e21_V_per_m2": 0.0}}}, "ground_state": {"method": "r²SCAN", "program": "dft", "energy_above_hull_meV_per_atom": 0, "magnetic_order": "none"}, "notes_on_the_results": {"notes": ["Among the atoms of Sc, Vzz lies along 3 different directions."]}, "run_times": {"this_property": ["r²SCAN single point with electric field gradients, 2 runs (5 atoms): 7 s (2,048 k-points) and 11 s (4,394 k-points) on 4 vCPUs (AMD EPYC)."]}}